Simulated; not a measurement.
{"formula": "Cs4AsH", "space_group": "C2/c", "property": "Bader charges", "method": {"name": "r²SCAN+rVV10, with Bader's analysis of the density", "program": "our DFT code", "known_error": "In our tests on over 100 crystals, our DFT code's and VASP's mean charges of an element differed by 0.01 e in the median, and by about 0.3 e at most, in perchlorates, where our DFT code's match a calculation with all the electrons."}, "notes": ["A Bader charge is not an oxidation state: in a salt it's usually smaller, and in an alloy it also counts how the atoms share the space.", "Our own script averages the atoms' charges, and gives any maximum of the density on a bond between two like atoms of a non-metal or metalloid to those atoms."], "caution": "The crystal's structure or ground state is in some doubt; see the notes after the results.", "structure": {"cell": {"a": 9.712, "b": 14.997, "c": 6.863, "beta": 107.58}, "sites": [["Cs", "8f", 0.1127, 0.1614, 0.0517], ["Cs", "8f", 0.1995, 0.4291, 0.3756], ["As", "4e", 0, 0.6391, 0.25], ["H", "4e", 0, 0.9968, 0.25]], "relaxed_in": "r²SCAN+rVV10", "starting_structure": "a calculated one from the Alexandria database"}, "values": {"mean_charges_e": {"Cs": 0.65, "As": -1.85, "H": -0.75}, "mean_basin_volumes_Å3": {"Cs": 40.9, "As": 56.6, "H": 18.1}}, "ground_state": {"method": "r²SCAN+rVV10", "program": "our DFT code", "energy_above_hull_meV_per_atom": 27, "magnetic_order": "none"}, "notes_on_the_results": {"notes": ["The remaining notes are on the crystal's structure and ground state.", "The crystal's relaxation moved far from the starting structure.", "At its size, the gap in r²SCAN+rVV10 is typically 20 to 40% too narrow, by our tests, and can be under half the real one."]}, "run_times": {"this_property": ["Our DFT code, r²SCAN+rVV10 single point with Bader charges (12 atoms, 96 k-points): 9 s on 16 vCPUs (AMD EPYC)."]}}